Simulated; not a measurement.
{"formula": "Ag2PdO2", "space_group": "Immm", "property": "relaxed structure and ground state", "method": {"name": "vdW-DF-cx", "program": "VASP 6.6.1", "in_general": "The crystal is relaxed with density functional theory in VASP, a plane-wave PAW code, using vdW-DF-cx, a nonlocal van der Waals functional, with spin. DFT starts from a learned potential's guess (PET-MAD or PET-OMat) where that lies near the starting structure, and from the starting structure too where the guess goes far. A few collinear magnetic orders are tried wherever a moment survives, and the relaxation keeps the starting symmetry unless such an order lowers it. All this is at 0 K, for perfectly ordered crystals, without zero-point energy, spin–orbit coupling or a Hubbard U. VASP gives the energies, forces and stresses, and our own optimiser moves the atoms and the cell, with the stress corrected for the finite cutoff."}, "values": {"volume_Å3_per_atom": 13.37, "density_g_per_cm3": 8.8, "formation_energy_eV_per_atom": -0.24, "band_gap_eV": 0.0, "magnetic_order": "none"}, "structure": {"cell": {"a": 2.982, "b": 4.53, "c": 9.895}, "sites": [["Ag", "4i", 0, 0, 0.3599], ["Pd", "2a", 0, 0, 0], ["O", "4j", 0.5, 0, 0.1414]], "relaxed_in": "vdW-DF-cx", "starting_structure": "a measured one from the Crystallography Open Database", "before_relaxation": {"space_group": "Immm", "cell": {"a": 3.008, "b": 4.555, "c": 9.898}, "sites": [["Ag", "4i", 0, 0, 0.3576], ["Pd", "2a", 0, 0, 0], ["O", "4j", 0.5, 0, 0.1373]]}}, "measured": ["Measured at an unlisted temperature: a = 3.008 Å, b = 4.555 Å and c = 9.898 Å (Schreyer and Jansen, Solid State Sciences, 2001; COD 1509691). The relaxed volume is 1.4% smaller. In the measured cell, the relaxed fractional coordinates put every atom within 0.05 Å of its measured place."], "notes_on_the_results": {"notes": ["Relaxed Ag₂PdO₂: space group Immm, 5 atoms in the primitive cell, 13.37 Å³ per atom, 8.80 g/cm³", "Neighbours: Ag has 4 O (2 at 2.27 and 2 at 2.63 Å, the nearest two 179° apart), 3 Ag (1 at 2.77 and 2 at 2.98 Å) and 4 Pd at 3.05 Å. Pd has 4 O at 2.04 Å, 2 Pd at 2.98 Å and 8 Ag at 3.05 Å. O has 2 Pd at 2.04 Å (94° apart) and 4 Ag (2 at 2.27 and 2 at 2.63 Å).", "Formation energy: −0.240 eV per atom, from fcc Ag (space group Fm-3m), fcc Pd (space group Fm-3m) and O₂ molecules.", "Magnetism: no moments. No lower state came from starting with parallel spins.", "Band gap (vdW-DF-cx): none, or under 0.05 eV, as the valence and conduction bands touch or nearly do. The density of states at the Fermi level, averaged over about 0.1 eV, is 0.04 per eV per atom."]}, "run_times": {"this_calculation": ["VASP, vdW-DF-cx single point, 3 runs (5 atoms, light settings): from 24 s (64 k-points, spin-polarised) to 42 s (432 k-points, spin-polarised) on 16 vCPUs, summing to 94 s.", "The learned potential PET-OMat, finite-difference Hessian to precondition DFT's relaxation, 2 runs (5 atoms): 8 s each on 4 vCPUs (AMD EPYC).", "VASP, vdW-DF-cx relaxation, 2 runs (5 atoms): 2.5 min (320 k-points, 4 steps) and 3.1 min (800 k-points, 3 steps) on 16 vCPUs (Intel Xeon).", "VASP, vdW-DF-cx single point with band energies (5 atoms, 648 k-points, bands at 1,239 k-points): 4.1 min on 16 vCPUs (Intel Xeon).", "Together these used 3.0 vCPU-hours."]}}